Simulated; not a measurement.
{"formula": "ScTiTe4", "space_group": "P2/m", "property": "Bader charges", "method": {"name": "r²SCAN+rVV10, with Bader's analysis of the density", "program": "our DFT code", "known_error": "In our tests on over 100 crystals, our DFT code's and VASP's mean charges of an element differed by 0.01 e in the median, and by about 0.3 e at most, in perchlorates, where our DFT code's match a calculation with all the electrons."}, "notes": ["Sites are numbered by element in the order of the structure's list, and are given only where an element's atoms differ by 0.05 e or more.", "A Bader charge is not an oxidation state: in a salt it's usually smaller, and in an alloy it also counts how the atoms share the space.", "Our own script averages the atoms' charges, and gives any maximum of the density on a bond between two like atoms of a non-metal or metalloid to those atoms.", "Electrons between the atoms, as in an electride, count as an atom's unless the density has a maximum there.", "The values leave out spin–orbit coupling."], "values": {"mean_charges_e": {"Sc": 1.62, "Ti": 1.5, "Te": -0.78}, "charges_of_unlike_sites_e": {"Te1": -0.74, "Te2": -0.82}, "mean_basin_volumes_Å3": {"Sc": 11.4, "Ti": 11.1, "Te": 37.5}}, "structure": {"cell": {"a": 6.55, "b": 3.873, "c": 6.793, "beta": 90.14}, "sites": [["Sc", "1a", 0, 0, 0], ["Ti", "1f", 0, 0.5, 0.5], ["Te", "2m", 0.257, 0, 0.3441], ["Te", "2n", 0.2646, 0.5, 0.8199]], "relaxed_in": "r²SCAN+rVV10", "starting_structure": "a calculated one from the Alexandria database"}, "ground_state": {"method": "r²SCAN+rVV10", "program": "our DFT code", "energy_above_hull_meV_per_atom": 53, "magnetic_order": "none"}, "run_times": {"this_property": ["Our DFT code, r²SCAN+rVV10 single point with Bader charges (6 atoms, 512 k-points): 12 s on 16 vCPUs (AMD EPYC)."]}}